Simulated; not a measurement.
{"reaction": "Ni(C2Me2)(CO)3 → Ni(C2Me2)(CO)2 + CO", "what": "Loss of CO from (2-butyne)tricarbonylnickel as a neutral molecule, in the gas", "ligands": {"C2Me2": "2-butyne", "CO": "carbonyl"}, "about": "Each species is calculated as one uncharged molecule in vacuum, in its lowest form found, whatever its form in a real solid, liquid or vapour. Molecules are chosen to fill series, and some have never been made.", "series": ["Loss of CO from Ni(CO)3Z (Z neutral) as a neutral molecule, in the gas"], "method": {"program": "The DFT code, in Gaussian basis sets, with all electrons and scalar relativity (X2C).", "structures": "Shapes, conformers and spins were searched with the learned potential OrbMol-v2. The lowest few of each spin were then relaxed in PBE0-D3(BJ), which also gave the harmonic vibrations. That used x2c-TZVPPall on C and H, and the energies' basis on other atoms.", "energies": "Single points on those structures, each with a search for lower electronic states, in x2c-TZVPPall (quadruple zeta from K on) with added diffuse functions, and with no counterpoise correction. Open shells are unrestricted, and so is a singlet where that lowers it. Each species has the spin that is lowest in ωB97M-V, which is the main method. ωB97M(2) is a double hybrid.", "CCSD(T)": "On restricted Hartree–Fock orbitals, in x2c-TZVPPall, plus MP2's change on going to x2c-QZVPPall with added diffuse functions. Hf to Hg instead have cc-pwCVTZ-PP and cc-pwCVQZ-PP, with core potentials. The valence is correlated, with any shells just under it, and the rest is frozen. It isn't extrapolated to a complete basis.", "thermal_terms": "An ideal gas at 1 bar, of rigid rotors with PBE0-D3(BJ)'s unscaled harmonic vibrations. The entropy of modes under about 100 cm⁻¹ is damped by Grimme's formula. Only one conformer counts, so entropies and free energies of floppy molecules are rough. All the methods share these terms, and the spin–orbit shift.", "charges_and_bond_orders": "Intrinsic charges and spin populations come from the DFT code's own form of intrinsic atomic orbitals, and bond orders are Wiberg–Mayer indices in similar orbitals.", "spin_orbit_coupling": "Only degenerate radicals' first-order lowering is counted, from their PBE0 orbitals, or for a free atom from the DFT code's built-in PBE atom."}, "check_against_measurements": "On 25 measured binding enthalpies of neutral ligands (mostly CO on transition metals, and amines and ethers on group 13), ωB97M-V is off by a mean of 13 kJ/mol (12%), and misses the marks that were set beforehand. Its changes between like molecules are 52% off, and 23 of the 27 clear ones have the right sign. The other methods' mean errors are PBE0-D3(BJ) 14% (a miss), r²SCAN-D4 17% (a miss), ωB97M(2) 27% (a miss), CCSD(T) 9.9% on 18. CCSD(T)'s leaves out 2 cases with a free Cu atom or opposed spins, withheld by a rule made after this check showed that such values can be far off.", "check_of_the_search": "Of 139 random reactions that were searched again, with 2.5 times the effort and other random starts, 0 of 263 species and 2 of 32 saddles came out over 4 kJ/mol lower. The largest fall in a barrier was 41 kJ/mol (13%). The reaction enthalpies moved by a mean of 0.1 kJ/mol (0.04%). That leaves out 1 whose repeat hadn't ended.", "products_less_reactants": {"enthalpy_at_298_K_kJ_per_mol": {"ωB97M-V": 31.1, "PBE0-D3(BJ)": 41.5, "r²SCAN-D4": 63.9, "ωB97M(2)": 83.8, "CCSD(T)": 54.1}, "agreement": "The 5 values agree on its sign. They span 53 kJ/mol, or 170% of ωB97M-V's.", "its_parts_kJ_per_mol": {"ωB97M-V electronic energy": 35.6, "spin–orbit shift": 0.0, "PBE0-D3(BJ) zero-point energy": -5.2, "heating to 298 K": 0.7}, "PBE0-D3(BJ)_entropy_at_298_K_J_per_mol_K": 132, "ωB97M-V_Gibbs_energy_at_1_bar_kJ_per_mol": {"298 K": -8, "500 K": -35, "700 K": -62}, "D3(BJ)_dispersion's_part_of_PBE0's_value_kJ_per_mol": 8.6}, "the_broken_bond_in_PBE0-D3(BJ)": {"ligand": "CO", "distances_Å": {"Ni–C": 1.802}, "bond_order": 0.64, "relaxed_force_constant_N_per_m": 201, "ligand's_intrinsic_charge_e": -0.2, "ligand's_Bader_charge_e": -0.17, "electronic_energy_to_part_the_unrelaxed_fragments_kJ_per_mol": 148, "their_relaxation_afterwards_kJ_per_mol": {"the rest": -101, "the ligand": -1}}, "repeat_with_ωB97M-V's_structures": {"reaction": {"enthalpy_at_298_K_kJ_per_mol": {"ωB97M-V": 31.5, "PBE0-D3(BJ)": 40.8, "r²SCAN-D4": 62.7, "ωB97M(2)": 83.2}, "change_from_the_first_kJ_per_mol": {"ωB97M-V electronic energy": 0.6, "zero-point energy": -0.2}}}, "ceilings_on_the_rate": {"method": "A rough ceiling, as no path was searched: the equilibrium constant, times the rate at which the two products would rejoin if every collision of hard spheres 5 Å across did so, and at most kT/h. A barrier to rejoining, a change of spin or the need to line up makes the real rate lower, perhaps by powers of ten. It's the forward rate alone, in the high-pressure limit, so a small molecule at a reactor's pressure can be far slower, and a surface far faster. The rates aren't checked against measurements, and an error of 10 kJ/mol changes one 8-fold at 300 °C. The methods share their entropies, whose error can be tenfold too, and isn't in the spread.", "200 °C": {"log10_of_the_rate_per_s": {"ωB97M-V": 13.0, "PBE0-D3(BJ)": 12.2, "r²SCAN-D4": 9.8, "ωB97M(2)": 7.6, "CCSD(T)": 10.9}, "spread_across_methods_in_powers_of_ten": 5.4, "at the cap that kT/h sets": ["ωB97M-V"]}, "300 °C": {"log10_of_the_rate_per_s": {"ωB97M-V": 13.1, "PBE0-D3(BJ)": 13.0, "r²SCAN-D4": 11.0, "ωB97M(2)": 9.1, "CCSD(T)": 11.9}, "spread_across_methods_in_powers_of_ten": 3.9, "at the cap that kT/h sets": ["ωB97M-V"]}, "400 °C": {"log10_of_the_rate_per_s": {"ωB97M-V": 13.1, "PBE0-D3(BJ)": 13.1, "r²SCAN-D4": 11.8, "ωB97M(2)": 10.2, "CCSD(T)": 12.5}, "spread_across_methods_in_powers_of_ten": 2.9, "at the cap that kT/h sets": ["ωB97M-V", "PBE0-D3(BJ)"]}}, "species": [{"species": "Ni(C2Me2)(CO)3", "name": "(2-butyne)tricarbonylnickel", "formula": "C7H6NiO3", "spin": "singlet", "starts_relaxed": {"by the learned potential": 24, "by DFT, until clearly higher": 2}, "in_PBE0-D3(BJ)": {"bonds_to_the_centre": [{"ligand": "C2Me2", "count": 1, "binds": "by 2 of its 2 possible donor atoms", "distances_Å": {"Ni–C": [2.15, 2.174]}, "sum_of_those_bonds'_orders": 0.35, "ligand's_intrinsic_charge_e": -0.07}, {"ligand": "CO", "count": 2, "distances_Å": {"Ni–C": 1.794}, "bond_order": 0.66, "relaxed_force_constant_N_per_m": 213, "ligand's_intrinsic_charge_e": -0.21}, {"ligand": "CO", "count": 1, "distances_Å": {"Ni–C": 1.773}, "bond_order": 0.69, "relaxed_force_constant_N_per_m": 264, "ligand's_intrinsic_charge_e": -0.21}], "angles_degrees": {"C–Ni–C": [110, 111, 112], "C–Ni–C2Me2": [105, 107, 111]}, "centre's_charge_e": {"intrinsic": 0.69, "Bader": 0.47}, "dipole_moment_D": 3.04, "highest_filled_level_eV": -6.48, "orbital_gap_eV": 5.55, "zero_point_energy_kJ_per_mol": 288.7, "entropy_at_298_K_J_per_mol_K": 497, "strongest_harmonic_infrared_bands_[cm⁻¹,km/mol]": [[460, 44], [1468, 36], [2110, 2152], [2174, 256], [3048, 41]], "atoms_Å": "Ni 0.000 0.000 0.000; C -2.816 1.471 -0.516; C -1.520 1.547 0.149; C -0.560 1.906 0.821; C 0.353 2.637 1.691; H -2.700 1.415 -1.599; H -3.370 0.586 -0.197; H -3.411 2.356 -0.277; H 0.618 2.042 2.567; H 1.279 2.883 1.169; H -0.111 3.566 2.030; C 1.585 0.516 -0.663; O 2.595 0.825 -1.083; C 0.165 -0.907 1.548; O 0.278 -1.492 2.516; C -0.893 -0.953 -1.199; O -1.462 -1.568 -1.968"}}, {"species": "Ni(C2Me2)(CO)2", "name": "(2-butyne)dicarbonylnickel", "formula": "C6H6NiO2", "spin": "singlet", "starts_relaxed": {"by the learned potential": 24, "by DFT, until clearly higher": 1}, "in_PBE0-D3(BJ)": {"bonds_to_the_centre": [{"ligand": "C2Me2", "count": 1, "binds": "by 2 of its 2 possible donor atoms", "distances_Å": {"Ni–C": [1.902, 1.904]}, "sum_of_those_bonds'_orders": 0.77, "ligand's_intrinsic_charge_e": -0.34}, {"ligand": "CO", "count": 2, "distances_Å": {"Ni–C": 1.764}, "bond_order": 0.72, "relaxed_force_constant_N_per_m": 278, "ligand's_intrinsic_charge_e": -0.15}], "angles_degrees": {"C–Ni–C": [112], "C–Ni–C2Me2": [124]}, "centre's_charge_e": {"intrinsic": 0.64, "Bader": 0.47}, "dipole_moment_D": 2.11, "highest_filled_level_eV": -6.67, "orbital_gap_eV": 5.11, "zero_point_energy_kJ_per_mol": 270.2, "entropy_at_298_K_J_per_mol_K": 431, "strongest_harmonic_infrared_bands_[cm⁻¹,km/mol]": [[507, 57], [516, 54], [2118, 1127], [2171, 590], [3045, 64]], "atoms_Å": "Ni 0.000 0.000 0.000; C -2.710 0.848 -1.341; C -1.666 0.869 -0.306; C -1.173 1.277 0.782; C -1.195 2.103 1.998; H -2.299 1.125 -2.314; H -3.134 -0.152 -1.445; H -3.518 1.542 -1.099; H -1.154 1.478 2.893; H -0.331 2.768 2.032; H -2.101 2.712 2.044; C 1.348 -0.115 1.133; O 2.204 -0.173 1.878; C 0.205 -1.059 -1.396; O 0.314 -1.729 -2.307"}}, {"species": "CO", "name": "carbon monoxide", "formula": "CO", "smiles": "[C-]#[O+]", "spin": "singlet"}], "run_times": ["search over shapes, conformers and spins, with the learned potential OrbMol-v2, 3 runs (2 to 17 atoms): 11 to 126 s each on 4 vCPUs (AMD EPYC, Intel Xeon).", "PBE0-D3(BJ) relaxations and vibrations, in the DFT code, 2 runs (15 to 17 atoms): 242 to 449 s each on 8 vCPUs (AMD EPYC).", "single points in four functionals, with PBE0's charges and bond orders, in the DFT code, 4 runs (15 to 17 atoms): 152 to 327 s each on 8 vCPUs (AMD EPYC, Intel Xeon).", "PBE0-D3(BJ) relaxations and vibrations, in the DFT code (2 atoms): 6 s on 4 vCPUs (AMD EPYC).", "single points in four functionals, with PBE0's charges and bond orders, in the DFT code, 2 runs (2 atoms): 9 to 10 s each on 4 vCPUs (AMD EPYC).", "CCSD(T) in a triple-zeta basis, and MP2 in a quadruple-zeta one, in the DFT code (17 atoms): 610 s on 32 vCPUs (AMD EPYC).", "CCSD(T) in a triple-zeta basis, and MP2 in a quadruple-zeta one, in the DFT code (15 atoms): 616 s on 16 vCPUs (AMD EPYC).", "CCSD(T) in a triple-zeta basis, and MP2 in a quadruple-zeta one, in the DFT code (2 atoms): 3 s on 4 vCPUs (AMD EPYC).", "PBE0-D3(BJ) single points of the two unrelaxed fragments, in the DFT code (15 atoms): 24 s on 4 vCPUs (AMD EPYC).", "ωB97M-V relaxation and vibrations, in the DFT code, 2 runs (15 to 17 atoms): 228 to 561 s each on 16 vCPUs (Intel Xeon).", "ωB97M-V relaxation and vibrations, in the DFT code (2 atoms): 14 s on 4 vCPUs (AMD EPYC)."]}